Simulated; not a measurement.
{"material": "TiGe₂ on GaSb(110)", "family": "semiconductors under one contact", "design": {"semiconductor": "GaSb", "face": "(110)", "contact": "TiGe2"}, "name": "TiGe₂ on GaSb(110)", "semiconductor": "GaSb", "semiconductor_face": "(110)", "contact": "TiGe2", "contact_structure": "C54", "contact_space_group": "Fddd", "spin": "none, so any magnetic order is left out", "terminating_element": null, "segregated_element": null, "method": "Periodic cells of alternating semiconductor and contact, each with two interfaces and its own orientation of the contact, which takes the strain. The learned potential PET-MAD chose each cell's endings and arrangement. Our DFT code then relaxed all but the semiconductor's middle in r²SCAN (PAW, 480 eV). A barrier joins r²SCAN's Fermi level to the bulk's HSE06 band edges through the electrostatic potential in that middle, with spin–orbit coupling in the valence edge. It and the interface energy are means of the cell's two interfaces. The interface energy is against the bulk semiconductor and the strained contact, whose strain energy is the learned potential's, at the chemical potentials given, which are in the middle of any range that is left free, and against the pure element for any added atoms. That with no reservoir has each cell at the potentials that favour it least, of those that the two crystals allow. A relaxation has settled once its forces are under 0.12 eV/Å and the next step promises under 0.03 eV, or once they are under 0.35 eV/Å and two steps have gained under 0.03 eV.", "check_against_measurements": {"summary": "The calculated electron barriers were compared with 84 published values, for cleanly laid metals and a few silicides on 16 semiconductors, and their difference between two semiconductors under one contact was 0.42 eV off (root mean square), or 0.38 eV without two partly finished cases. Diamond, SiC, GaN and ZnO were then set aside, as their barriers had been 0.6 to 1.2 eV off in separate checks of changing the contact, and on the other eleven it was 0.30 eV off, against 0.58 eV for predicting none, with barriers that were 0.16 eV too low on average, and nearly 0.4 eV on ZnS, ZnTe and CdTe. The difference between two contacts on one III–V crystal was worse than predicting none, and so was that between two nitrides or other such compounds on Si or Ge. On Ge, counting a later comparison, six of the seven contacts that were calculated under 0.35 eV measure 0.49 to 0.60. The ordered alloys, InAs, GaSb, AlSb, AlP, BP, BAs, BeTe, CdSe, the polar faces of CdS, compound contacts on any of these but Si and Ge, hole barriers, interface energies and the effect of changing the face are unchecked.", "properties": {"electron barrier": {"bar": "missed, with an error in a change of 0.42 eV, against a bar of 0.40 and 1.50 for predicting no change, once two partly finished cases are counted", "least_change_taken_as_resolved": "0.45 eV"}}, "failed": {"a barrier's change between two contacts on one III–V crystal": "an error in a change of 0.22 eV, against a bar of 0.40 and 0.17 for predicting no change", "a barrier's change between two nitrides or other such compounds on Si or Ge": "an error in a change of 0.36 eV, against a bar of 0.40 and 0.26 for predicting no change"}}, "notes": ["every interface is clean and at 0 K; the search lets the outer 3 to 4 Å of each crystal mix, which for a reactive metal can take up most or all of the contact, as that may be only 11 Å thick", "the search is short and can miss the lowest arrangement, and the barriers have no image lowering or band bending", "the k-mesh is shifted to leave out the zone's centre, so states at a band's very edge aren't sampled; a negative barrier means that the Fermi level lies in the band, and its size is rough", "VASP supplied the band edges' small steps from the k-mesh to the true extrema, and the spin–orbit shift"], "electron_barrier_eV": 0.33, "hole_barrier_eV": 0.21, "hse06_band_gap_eV": 0.54, "interface_energy_J_per_m2": 1.11, "interface_energy_with_no_reservoir_J_per_m2": 1.23, "values_are": "means over the cells", "cells_without_a_result": 0, "barrier_standard_error_eV": 0.07, "barrier_standard_error_is": "from the 0.14 eV by which such a contact's cells usually scatter", "chemical_potentials_against_the_elements_eV": {"Ga": -0.23, "Sb": -0.23, "Ti": -0.6, "Ge": -0.3}, "cells": [{"contact_face": "(010)", "contact_strains_percent": [-0.7, -2.8], "area_angstrom2": 106.4, "formula": "Ga48Ge57Sb48Ti30", "electron_barrier_eV": 0.42, "hole_barrier_eV": 0.12, "interface_energy_J_per_m2": 1.03, "k_mesh": [4, 2, 1], "largest_force_eV_per_angstrom": 0.083, "relaxation_settled": true, "thickest_mixed_layer_angstrom": 0.0, "contact_atoms": 87, "contact_atoms_over_3.6_angstrom_from_the_semiconductors": 54, "structure_from_the_learned_potential": {"lattice_angstrom": [[-8.672, 0.0, 0.0], [-4.336, -12.264, 0.0], [-0.302, -2.628, 38.842]], "species": ["Ti", "Ti", "Ti", "Ti", "Ti", "Ge", "Ge", "Ge", "Ge", "Ge", "Ge", "Ge", "Ge", "Ge", "Ge", "Ti", "Ti", "Ti", "Ti", "Ti", "Ge", "Ge", "Ge", "Ge", "Sb", "Sb", "Ga", "Sb", "Ga", "Ga", "Ga", "Sb", "Ga", "Sb", "Ga", "Sb", "Ga", "Sb", "Sb", "Ga", "Sb", "Sb", "Ga", "Ga", "Ga", "Sb", "Ga", "Sb", "Sb", "Sb", "Sb", "Sb", "Ga", "Ga", "Ga", "Ga", "Sb", "Sb", "Sb", "Sb", "Ga", "Ga", "Ga", "Ga", "Sb", "Sb", "Sb", "Sb", "Ga", "Ga", "Ga", "Ga", "Sb", "Sb", "Sb", "Sb", "Ga", "Ga", "Ga", "Ga", "Sb", "Sb", "Sb", "Sb", "Ga", "Ga", "Ga", "Ga", "Sb", "Sb", "Sb", "Sb", "Ga", "Ga", "Ga", "Ga", "Sb", "Ga", "Sb", "Sb", "Sb", "Ga", "Ga", "Ga", "Ga", "Ga", "Ga", "Sb", "Sb", "Ga", "Sb", "Sb", "Sb", "Ga", "Ga", "Sb", "Ga", "Sb", "Sb", "Ga", "Ge", "Ge", "Ge", "Ti", "Ti", "Ti", "Ti", "Ti", "Ge", "Ge", "Ge", "Ge", "Ge", "Ge", "Ge", "Ge", "Ge", "Ge", "Ti", "Ti", "Ti", "Ti", "Ti", "Ge", "Ge", "Ge", "Ge", "Ge", "Ge", "Ge", "Ge", "Ge", "Ge", "Ti", "Ti", "Ti", "Ti", "Ti", "Ge", "Ge", "Ge", "Ge", "Ge", "Ge", "Ge", "Ge", "Ge", "Ge", "Ti", "Ti", "Ti", "Ti", "Ti", "Ge", "Ge", "Ge", "Ge", "Ge", "Ge", "Ge", "Ge", "Ge", "Ge"], "cartesian_positions_angstrom": [[-1.898, -4.249, -16.383], [-6.235, -1.78, -16.271], [-6.262, -6.693, -16.276], [-6.221, -11.626, -16.27], [-10.6, -9.114, -16.248], [-6.278, -9.178, -15.581], [-6.241, -4.24, -15.549], [-10.618, -6.642, -15.486], [-10.521, -11.552, -15.46], [-1.856, -1.853, -15.443], [-8.366, -0.535, -15.026], [-4.099, -7.923, -14.955], [-4.007, -3.063, -14.841], [-8.476, -5.432, -14.859], [-8.383, -10.392, -14.594], [-4.034, -0.607, -14.379], [-8.338, -7.919, -14.245], [-4.148, -5.44, -14.144], [-8.359, -2.996, -14.125], [-4.111, -10.356, -14.077], [-6.135, -1.801, -13.482], [-6.252, -6.703, -13.391], [-6.213, -12.003, -13.358], [-10.625, -8.766, -13.349], [-1.974, -4.23, -12.477], [-6.276, -9.35, -12.421], [-8.446, -0.737, -12.295], [-6.405, -4.201, -12.231], [-3.673, -7.107, -12.209], [-9.116, -6.412, -12.189], [-4.685, -0.122, -11.944], [-11.134, -10.821, -11.649], [-2.168, -3.151, -10.0], [-8.667, -1.602, -9.79], [-6.552, -9.043, -9.765], [-8.792, -7.627, -9.756], [-6.453, -3.098, -9.751], [-4.293, -1.544, -9.744], [-4.328, -7.597, -9.642], [-10.94, -9.205, -9.532], [-6.495, -10.705, -7.659], [-2.151, -4.52, -7.66], [-0.013, -0.031, -7.622], [-8.722, -6.129, -7.584], [-4.29, -0.023, -7.585], [-6.524, -4.619, -7.585], [-4.295, -6.034, -7.515], [-10.825, -10.816, -7.492], [-8.672, -7.665, -5.42], [-4.336, -7.665, -5.42], [-4.336, -1.533, -5.42], [-8.672, -1.533, -5.42], [-6.504, -3.066, -5.42], [-2.168, -3.066, -5.42], [-6.504, -9.198, -5.42], [-10.84, -9.198, -5.42], [-6.504, -4.599, -3.252], [-2.168, -4.599, -3.252], [-6.504, -10.731, -3.252], [-10.84, -10.731, -3.252], [-4.336, 0.0, -3.252], [0.0, 0.0, -3.252], [-4.336, -6.132, -3.252], [-8.672, -6.132, -3.252], [-4.336, -1.533, -1.084], [-8.672, -1.533, -1.084], [-4.336, -7.665, -1.084], [-8.672, -7.665, -1.084], [-6.504, -9.198, -1.084], [-10.84, -9.198, -1.084], [-2.168, -3.066, -1.084], [-6.504, -3.066, -1.084], [-6.504, -10.731, 1.084], [-10.84, -10.731, 1.084], [-2.168, -4.599, 1.084], [-6.504, -4.599, 1.084], [-4.336, -6.132, 1.084], [-8.672, -6.132, 1.084], [0.0, 0.0, 1.084], [-4.336, 0.0, 1.084], [-4.336, -7.665, 3.252], [-8.672, -7.665, 3.252], [-8.672, -1.533, 3.252], [-4.336, -1.533, 3.252], [-2.168, -3.066, 3.252], [-6.504, -3.066, 3.252], [-10.84, -9.198, 3.252], [-6.504, -9.198, 3.252], [-2.168, -4.599, 5.42], [-6.504, -4.599, 5.42], [-10.84, -10.731, 5.42], [-6.504, -10.731, 5.42], [0.0, 0.0, 5.42], [-4.336, 0.0, 5.42], [-8.672, -6.132, 5.42], [-4.336, -6.132, 5.42], [-8.638, -7.712, 7.521], [-10.868, -9.15, 7.558], [-8.684, -1.547, 7.596], [-4.33, -1.533, 7.602], [-4.371, -7.636, 7.603], [-2.173, -3.091, 7.615], [-6.475, -9.24, 7.62], [-6.504, -3.098, 7.631], [-8.561, -12.082, 9.626], [-4.484, -12.178, 9.682], [-8.611, -6.21, 9.674], [-10.877, -10.72, 9.671], [-2.192, -4.79, 9.701], [-4.449, -6.237, 9.889], [-6.534, -4.531, 9.878], [-6.495, -10.475, 9.959], [-8.569, -7.783, 11.914], [-10.861, -9.284, 11.945], [-6.618, -2.681, 11.982], [-4.437, -0.944, 12.026], [-1.739, -3.797, 12.08], [-8.79, -1.092, 12.099], [-4.384, -7.587, 12.278], [-4.473, -10.586, 12.616], [-4.242, -3.606, 13.201], [-8.727, -5.375, 13.201], [-8.73, -10.648, 13.196], [-6.592, -9.283, 13.596], [-10.913, -11.761, 13.831], [-2.306, -1.968, 13.887], [-10.792, -6.864, 13.902], [-6.499, -4.427, 14.079], [-6.501, -11.756, 14.43], [-6.476, -6.918, 14.533], [-6.559, -1.937, 14.626], [-10.906, -9.307, 14.681], [-2.166, -4.436, 14.774], [-4.351, -5.704, 15.229], [-8.682, -8.107, 15.217], [-4.403, -10.54, 15.237], [-8.704, -3.134, 15.254], [-4.348, -0.705, 15.277], [-4.389, -3.185, 16.013], [-8.691, -5.646, 16.026], [-8.723, -10.542, 16.04], [-8.732, -0.711, 16.093], [-4.354, -8.111, 16.112], [-10.848, -6.878, 16.759], [-6.538, -4.416, 16.789], [-2.225, -1.957, 16.734], [-10.879, -11.778, 16.702], [-6.556, -9.326, 16.673], [-2.202, -4.413, 17.52], [-6.545, -1.951, 17.502], [-6.563, -11.77, 17.466], [-10.866, -9.333, 17.509], [-6.529, -6.883, 17.464], [-8.709, -3.181, 18.177], [-4.382, -0.727, 18.197], [-4.38, -10.551, 18.145], [-8.707, -8.09, 18.185], [-4.362, -5.651, 18.178], [-8.694, -5.641, 18.908], [-4.371, -3.191, 18.898], [-8.719, -0.731, 18.918], [-8.717, -10.544, 18.908], [-4.378, -8.104, 18.924], [-10.874, -6.869, 19.661], [-6.524, -4.415, 19.685], [-2.212, -1.96, 19.69], [-10.89, -11.764, 19.692], [-6.551, -9.326, 19.666], [-10.887, -9.314, 20.428], [-6.535, -6.872, 20.383], [-2.194, -4.417, 20.419], [-6.54, -1.953, 20.402], [-6.55, -11.774, 20.386], [-8.702, -8.101, 21.106], [-4.367, -5.645, 21.1], [-8.7, -3.186, 21.078], [-4.386, -0.722, 21.087], [-4.386, -10.559, 21.097], [-8.686, -5.645, 21.835], [-4.366, -3.176, 21.796], [-8.698, -0.746, 21.88], [-8.731, -10.553, 21.861], [-4.398, -8.1, 21.836]]}, "structure_relaxed_in_r2scan": {"lattice_angstrom": [[-8.672, 0.0, 0.0], [-4.336, -12.264, 0.0], [-0.303, -2.64, 38.827]], "species": ["Ti", "Ti", "Ti", "Ti", "Ti", "Ge", "Ge", "Ge", "Ge", "Ge", "Ge", "Ge", "Ge", "Ge", "Ge", "Ti", "Ti", "Ti", "Ti", "Ti", "Ge", "Ge", "Ge", "Ge", "Sb", "Sb", "Ga", "Sb", "Ga", "Ga", "Ga", "Sb", "Ga", "Sb", "Ga", "Sb", "Ga", "Sb", "Sb", "Ga", "Sb", "Sb", "Ga", "Ga", "Ga", "Sb", "Ga", "Sb", "Sb", "Sb", "Sb", "Sb", "Ga", "Ga", "Ga", "Ga", "Sb", "Sb", "Sb", "Sb", "Ga", "Ga", "Ga", "Ga", "Sb", "Sb", "Sb", "Sb", "Ga", "Ga", "Ga", "Ga", "Sb", "Sb", "Sb", "Sb", "Ga", "Ga", "Ga", "Ga", "Sb", "Sb", "Sb", "Sb", "Ga", "Ga", "Ga", "Ga", "Sb", "Sb", "Sb", "Sb", "Ga", "Ga", "Ga", "Ga", "Sb", "Ga", "Sb", "Sb", "Sb", "Ga", "Ga", "Ga", "Ga", "Ga", "Ga", "Sb", "Sb", "Ga", "Sb", "Sb", "Sb", "Ga", "Ga", "Sb", "Ga", "Sb", "Sb", "Ga", "Ge", "Ge", "Ge", "Ti", "Ti", "Ti", "Ti", "Ti", "Ge", "Ge", "Ge", "Ge", "Ge", "Ge", "Ge", "Ge", "Ge", "Ge", "Ti", "Ti", "Ti", "Ti", "Ti", "Ge", "Ge", "Ge", "Ge", "Ge", "Ge", "Ge", "Ge", "Ge", "Ge", "Ti", "Ti", "Ti", "Ti", "Ti", "Ge", "Ge", "Ge", "Ge", "Ge", "Ge", "Ge", "Ge", "Ge", "Ge", "Ti", "Ti", "Ti", "Ti", "Ti", "Ge", "Ge", "Ge", "Ge", "Ge", "Ge", "Ge", "Ge", "Ge", "Ge"], "cartesian_positions_angstrom": [[-1.904, -4.234, -16.381], [-6.24, -1.77, -16.231], [-6.259, -6.67, -16.191], [-6.237, -11.603, -16.231], [-10.582, -9.108, -16.254], [-6.258, -9.161, -15.558], [-6.224, -4.216, -15.582], [-10.584, -6.628, -15.511], [-10.559, -11.54, -15.471], [-1.88, -1.842, -15.483], [-8.386, -0.524, -14.982], [-4.066, -7.904, -15.011], [-3.991, -3.069, -14.786], [-8.472, -5.393, -14.847], [-8.409, -10.364, -14.719], [-4.044, -0.588, -14.387], [-8.344, -7.915, -14.245], [-4.115, -5.444, -14.134], [-8.361, -2.978, -14.126], [-4.114, -10.326, -14.089], [-6.147, -1.765, -13.475], [-6.282, -6.645, -13.374], [-6.248, -11.946, -13.346], [-10.626, -8.792, -13.359], [-1.902, -4.229, -12.487], [-6.26, -9.328, -12.41], [-8.449, -0.671, -12.27], [-6.405, -4.159, -12.247], [-3.926, -7.324, -12.282], [-9.148, -6.464, -12.19], [-4.581, -0.16, -11.912], [-11.036, -10.855, -11.656], [-2.152, -3.208, -10.002], [-8.686, -1.612, -9.784], [-6.567, -9.03, -9.724], [-8.81, -7.618, -9.747], [-6.459, -3.079, -9.748], [-4.27, -1.583, -9.717], [-4.334, -7.62, -9.643], [-10.941, -9.22, -9.545], [-6.505, -10.717, -7.65], [-2.144, -4.524, -7.645], [-0.018, -0.029, -7.621], [-8.716, -6.123, -7.574], [-4.292, -0.028, -7.582], [-6.519, -4.619, -7.593], [-4.287, -6.036, -7.521], [-10.825, -10.822, -7.5], [-8.672, -7.665, -5.42], [-4.336, -7.665, -5.42], [-4.336, -1.533, -5.42], [-8.672, -1.533, -5.42], [-6.504, -3.066, -5.42], [-2.168, -3.066, -5.42], [-6.504, -9.198, -5.42], [-10.84, -9.198, -5.42], [-6.504, -4.599, -3.252], [-2.168, -4.599, -3.252], [-6.504, -10.731, -3.252], [-10.84, -10.731, -3.252], [-4.336, 0.0, -3.252], [0.0, 0.0, -3.252], [-4.336, -6.132, -3.252], [-8.672, -6.132, -3.252], [-4.336, -1.533, -1.084], [-8.672, -1.533, -1.084], [-4.336, -7.665, -1.084], [-8.672, -7.665, -1.084], [-6.504, -9.198, -1.084], [-10.84, -9.198, -1.084], [-2.168, -3.066, -1.084], [-6.504, -3.066, -1.084], [-6.504, -10.731, 1.084], [-10.84, -10.731, 1.084], [-2.168, -4.599, 1.084], [-6.504, -4.599, 1.084], [-4.336, -6.132, 1.084], [-8.672, -6.132, 1.084], [0.0, 0.0, 1.084], [-4.336, 0.0, 1.084], [-4.336, -7.665, 3.252], [-8.672, -7.665, 3.252], [-8.672, -1.533, 3.252], [-4.336, -1.533, 3.252], [-2.168, -3.066, 3.252], [-6.504, -3.066, 3.252], [-10.84, -9.198, 3.252], [-6.504, -9.198, 3.252], [-2.168, -4.599, 5.42], [-6.504, -4.599, 5.42], [-10.84, -10.731, 5.42], [-6.504, -10.731, 5.42], [0.0, 0.0, 5.42], [-4.336, 0.0, 5.42], [-8.672, -6.132, 5.42], [-4.336, -6.132, 5.42], [-8.632, -7.712, 7.53], [-10.864, -9.144, 7.56], [-8.678, -1.544, 7.604], [-4.323, -1.522, 7.617], [-4.37, -7.637, 7.603], [-2.169, -3.088, 7.614], [-6.472, -9.238, 7.62], [-6.494, -3.081, 7.608], [-8.554, -12.087, 9.668], [-4.473, -12.206, 9.723], [-8.599, -6.204, 9.682], [-10.87, -10.727, 9.672], [-2.179, -4.795, 9.703], [-4.445, -6.234, 9.884], [-6.521, -4.529, 9.829], [-6.476, -10.484, 9.971], [-8.555, -7.778, 11.927], [-10.841, -9.313, 11.969], [-6.65, -2.776, 11.982], [-4.472, -0.965, 12.074], [-1.808, -3.766, 12.077], [-8.77, -1.112, 12.152], [-4.369, -7.599, 12.252], [-4.452, -10.579, 12.596], [-4.271, -3.644, 13.19], [-8.737, -5.362, 13.188], [-8.735, -10.644, 13.209], [-6.589, -9.286, 13.555], [-10.908, -11.744, 13.857], [-2.313, -1.975, 13.905], [-10.813, -6.871, 13.866], [-6.531, -4.414, 14.111], [-6.478, -11.766, 14.396], [-6.468, -6.915, 14.458], [-6.578, -1.914, 14.606], [-10.898, -9.287, 14.696], [-2.166, -4.447, 14.756], [-4.364, -5.717, 15.237], [-8.671, -8.078, 15.228], [-4.388, -10.538, 15.253], [-8.714, -3.125, 15.301], [-4.36, -0.702, 15.28], [-4.396, -3.18, 15.955], [-8.704, -5.63, 16.026], [-8.741, -10.536, 16.001], [-8.736, -0.702, 16.086], [-4.351, -8.114, 16.105], [-10.848, -6.881, 16.765], [-6.516, -4.44, 16.795], [-2.241, -1.947, 16.764], [-10.88, -11.778, 16.75], [-6.56, -9.321, 16.68], [-2.216, -4.415, 17.516], [-6.539, -1.955, 17.473], [-6.564, -11.768, 17.453], [-10.867, -9.325, 17.495], [-6.529, -6.884, 17.457], [-8.719, -3.172, 18.148], [-4.379, -0.729, 18.214], [-4.379, -10.551, 18.113], [-8.704, -8.081, 18.168], [-4.368, -5.664, 18.177], [-8.701, -5.633, 18.894], [-4.381, -3.194, 18.889], [-8.709, -0.729, 18.923], [-8.71, -10.535, 18.881], [-4.376, -8.107, 18.93], [-10.874, -6.866, 19.639], [-6.534, -4.407, 19.689], [-2.214, -1.967, 19.67], [-10.865, -11.764, 19.691], [-6.548, -9.323, 19.662], [-10.876, -9.304, 20.444], [-6.526, -6.87, 20.351], [-2.202, -4.422, 20.446], [-6.555, -1.949, 20.421], [-6.548, -11.78, 20.372], [-8.69, -8.088, 21.093], [-4.372, -5.654, 21.121], [-8.711, -3.187, 21.061], [-4.377, -0.72, 21.137], [-4.385, -10.557, 21.057], [-8.688, -5.644, 21.824], [-4.377, -3.183, 21.766], [-8.708, -0.744, 21.836], [-8.715, -10.536, 21.822], [-4.393, -8.104, 21.825]]}}, {"contact_face": "(010)", "contact_strains_percent": [-0.8, -2.6], "area_angstrom2": 106.4, "formula": "Ga46Ge56Sb49Ti30", "electron_barrier_eV": 0.45, "hole_barrier_eV": 0.09, "interface_energy_J_per_m2": 1.03, "rough_electron_barriers_at_the_semiconductors_upper_and_lower_faces_from_the_field_in_its_middle_eV": [0.39, 0.51], "k_mesh": [4, 2, 1], "largest_force_eV_per_angstrom": 0.107, "relaxation_settled": true, "thickest_mixed_layer_angstrom": 0.0, "contact_atoms": 86, "contact_atoms_over_3.6_angstrom_from_the_semiconductors": 52, "structure_from_the_learned_potential": {"lattice_angstrom": [[-8.672, 0.0, 0.0], [-4.336, -12.264, 0.0], [-4.329, -1.462, 38.575]], "species": ["Ti", "Ti", "Ti", "Ti", "Ti", "Ge", "Ge", "Ge", "Ge", "Ge", "Ge", "Ge", "Ge", "Ge", "Ge", "Ti", "Ti", "Ti", "Ti", "Ti", "Ge", "Ge", "Ge", "Sb", "Sb", "Ga", "Ga", "Ga", "Sb", "Sb", "Sb", "Sb", "Ga", "Ga", "Sb", "Sb", "Ga", "Ga", "Sb", "Ga", "Ga", "Ga", "Sb", "Sb", "Ga", "Sb", "Sb", "Sb", "Sb", "Sb", "Ga", "Ga", "Ga", "Ga", "Sb", "Sb", "Sb", "Sb", "Ga", "Ga", "Ga", "Ga", "Sb", "Sb", "Sb", "Sb", "Ga", "Ga", "Ga", "Ga", "Sb", "Sb", "Sb", "Sb", "Ga", "Ga", "Ga", "Ga", "Sb", "Sb", "Sb", "Sb", "Ga", "Ga", "Ga", "Ga", "Sb", "Sb", "Sb", "Sb", "Ga", "Ga", "Ga", "Ga", "Sb", "Ga", "Ga", "Sb", "Ga", "Sb", "Sb", "Ga", "Ga", "Sb", "Ga", "Sb", "Ga", "Sb", "Sb", "Ga", "Sb", "Sb", "Sb", "Sb", "Ga", "Ga", "Sb", "Ga", "Ge", "Ge", "Ge", "Ti", "Ti", "Ti", "Ge", "Ti", "Ti", "Ge", "Ge", "Ge", "Ge", "Ge", "Ge", "Ge", "Ge", "Ge", "Ti", "Ti", "Ti", "Ti", "Ti", "Ge", "Ge", "Ge", "Ge", "Ge", "Ge", "Ge", "Ge", "Ge", "Ge", "Ti", "Ti", "Ti", "Ti", "Ti", "Ge", "Ge", "Ge", "Ge", "Ge", "Ge", "Ge", "Ge", "Ge", "Ge", "Ti", "Ti", "Ti", "Ti", "Ti", "Ge", "Ge", "Ge", "Ge", "Ge", "Ge", "Ge", "Ge", "Ge", "Ge"], "cartesian_positions_angstrom": [[-2.162, -5.157, -15.987], [-6.455, -7.603, -15.921], [-2.137, -0.202, -15.955], [-6.492, -2.71, -15.898], [-10.8, -10.031, -15.857], [-4.261, -1.518, -15.203], [-8.675, -3.97, -15.128], [-4.288, -11.275, -15.067], [-4.246, -6.395, -15.04], [-8.702, -8.734, -14.928], [-6.493, -10.033, -14.756], [-6.501, -5.183, -14.667], [-6.427, -0.209, -14.52], [-2.144, -2.953, -14.296], [-10.826, -7.576, -13.999], [-8.666, -1.508, -13.942], [-8.583, -11.252, -13.826], [-4.413, -3.94, -13.803], [-4.355, -8.847, -13.76], [-8.631, -6.284, -13.544], [-2.266, -0.573, -13.206], [-6.567, -7.729, -13.105], [-6.466, -2.54, -13.089], [-10.768, -10.15, -12.234], [-2.095, -4.737, -12.109], [-4.643, -1.037, -12.187], [-4.273, -6.453, -12.13], [-12.862, -11.851, -12.088], [-6.494, -10.238, -11.879], [-6.612, -4.92, -11.764], [-8.688, -7.398, -9.986], [-8.657, -1.46, -9.914], [-2.085, -3.168, -9.858], [-10.712, -9.085, -9.764], [-4.277, -7.625, -9.697], [-4.332, -1.726, -9.672], [-6.584, -3.13, -9.624], [-6.6, -8.937, -9.526], [-10.829, -10.715, -7.641], [-8.654, -0.035, -7.647], [-8.709, -6.193, -7.633], [-4.343, -0.006, -7.609], [-2.128, -4.575, -7.584], [-6.501, -10.738, -7.584], [-4.303, -6.081, -7.562], [-6.546, -4.663, -7.5], [-8.672, -7.665, -5.42], [-4.336, -7.665, -5.42], [-4.336, -1.533, -5.42], [-8.672, -1.533, -5.42], [-6.504, -3.066, -5.42], [-2.168, -3.066, -5.42], [-6.504, -9.198, -5.42], [-10.84, -9.198, -5.42], [-6.504, -4.599, -3.252], [-2.168, -4.599, -3.252], [-6.504, -10.731, -3.252], [-10.84, -10.731, -3.252], [-4.336, 0.0, -3.252], [0.0, 0.0, -3.252], [-4.336, -6.132, -3.252], [-8.672, -6.132, -3.252], [-4.336, -1.533, -1.084], [-8.672, -1.533, -1.084], [-4.336, -7.665, -1.084], [-8.672, -7.665, -1.084], [-6.504, -9.198, -1.084], [-10.84, -9.198, -1.084], [-2.168, -3.066, -1.084], [-6.504, -3.066, -1.084], [-6.504, -10.731, 1.084], [-10.84, -10.731, 1.084], [-2.168, -4.599, 1.084], [-6.504, -4.599, 1.084], [-4.336, -6.132, 1.084], [-8.672, -6.132, 1.084], [0.0, 0.0, 1.084], [-4.336, 0.0, 1.084], [-4.336, -7.665, 3.252], [-8.672, -7.665, 3.252], [-8.672, -1.533, 3.252], [-4.336, -1.533, 3.252], [-2.168, -3.066, 3.252], [-6.504, -3.066, 3.252], [-10.84, -9.198, 3.252], [-6.504, -9.198, 3.252], [-2.168, -4.599, 5.42], [-6.504, -4.599, 5.42], [-10.84, -10.731, 5.42], [-6.504, -10.731, 5.42], [0.0, 0.0, 5.42], [-4.336, 0.0, 5.42], [-8.672, -6.132, 5.42], [-4.336, -6.132, 5.42], [-8.676, -7.683, 7.549], [-10.868, -9.157, 7.565], [-6.495, -9.182, 7.566], [-4.35, -7.636, 7.581], [-2.164, -3.084, 7.577], [-4.327, -1.55, 7.605], [-8.69, -1.541, 7.629], [-6.513, -3.086, 7.636], [-8.665, -12.058, 9.589], [-10.882, -10.686, 9.723], [-8.649, -6.2, 9.725], [-2.16, -4.656, 9.723], [-4.367, -12.201, 9.75], [-6.477, -10.572, 9.785], [-6.479, -4.67, 9.826], [-4.306, -6.227, 9.839], [-2.161, -2.795, 11.926], [-4.132, -7.84, 12.001], [-8.704, -7.694, 12.029], [-4.33, -0.787, 12.098], [-6.379, -9.346, 12.282], [-6.855, -3.76, 12.325], [-8.777, -0.684, 12.348], [-11.037, -11.116, 12.44], [-8.659, -5.246, 13.322], [-8.699, -10.357, 13.369], [-4.639, -3.655, 13.621], [-6.463, -1.628, 13.924], [-6.523, -11.54, 13.995], [-6.524, -6.607, 14.005], [-4.0, -6.142, 14.042], [-10.785, -8.946, 14.005], [-2.145, -4.216, 14.254], [-4.288, -10.304, 14.426], [-8.54, -2.908, 14.788], [-4.306, -0.521, 14.94], [-8.615, -7.818, 14.947], [-6.415, -9.077, 15.264], [-2.086, -1.712, 15.288], [-10.854, -11.509, 15.333], [-6.384, -4.264, 15.487], [-10.794, -6.638, 15.523], [-8.639, -5.369, 16.174], [-8.636, -10.295, 16.148], [-8.65, -0.461, 16.185], [-4.297, -2.875, 16.212], [-4.309, -7.884, 16.238], [-6.469, -11.5, 16.863], [-6.491, -1.703, 16.882], [-2.169, -4.146, 16.931], [-6.456, -6.631, 16.867], [-10.822, -9.123, 16.877], [-4.317, -10.3, 17.545], [-4.303, -0.471, 17.622], [-8.652, -2.916, 17.587], [-4.314, -5.396, 17.6], [-8.648, -7.86, 17.622], [-10.813, -11.513, 18.323], [-2.14, -1.694, 18.336], [-6.474, -4.154, 18.328], [-10.824, -6.618, 18.326], [-6.466, -9.063, 18.337], [-8.645, -0.47, 19.039], [-4.308, -2.938, 19.054], [-8.645, -5.384, 19.033], [-4.307, -7.854, 19.068], [-8.632, -10.288, 19.054], [-6.471, -11.512, 19.791], [-6.476, -1.707, 19.781], [-2.142, -4.158, 19.798], [-6.467, -6.62, 19.773], [-10.81, -9.069, 19.782], [-4.3, -0.477, 20.501], [-8.643, -2.922, 20.502], [-4.315, -5.386, 20.524], [-8.629, -7.844, 20.515], [-4.316, -10.288, 20.505], [-2.138, -1.696, 21.257], [-6.489, -4.163, 21.227], [-10.828, -6.64, 21.22], [-6.472, -9.074, 21.297], [-10.799, -11.494, 21.183], [-8.648, -0.443, 21.918], [-4.324, -2.939, 21.911], [-8.659, -5.4, 21.915], [-4.332, -7.898, 22.021], [-8.606, -10.279, 21.97]]}, "structure_relaxed_in_r2scan": {"lattice_angstrom": [[-8.672, 0.0, 0.0], [-4.336, -12.264, 0.0], [-4.339, -1.425, 38.584]], "species": ["Ti", "Ti", "Ti", "Ti", "Ti", "Ge", "Ge", "Ge", "Ge", "Ge", "Ge", "Ge", "Ge", "Ge", "Ge", "Ti", "Ti", "Ti", "Ti", "Ti", "Ge", "Ge", "Ge", "Sb", "Sb", "Ga", "Ga", "Ga", "Sb", "Sb", "Sb", "Sb", "Ga", "Ga", "Sb", "Sb", "Ga", "Ga", "Sb", "Ga", "Ga", "Ga", "Sb", "Sb", "Ga", "Sb", "Sb", "Sb", "Sb", "Sb", "Ga", "Ga", "Ga", "Ga", "Sb", "Sb", "Sb", "Sb", "Ga", "Ga", "Ga", "Ga", "Sb", "Sb", "Sb", "Sb", "Ga", "Ga", "Ga", "Ga", "Sb", "Sb", "Sb", "Sb", "Ga", "Ga", "Ga", "Ga", "Sb", "Sb", "Sb", "Sb", "Ga", "Ga", "Ga", "Ga", "Sb", "Sb", "Sb", "Sb", "Ga", "Ga", "Ga", "Ga", "Sb", "Ga", "Ga", "Sb", "Ga", "Sb", "Sb", "Ga", "Ga", "Sb", "Ga", "Sb", "Ga", "Sb", "Sb", "Ga", "Sb", "Sb", "Sb", "Sb", "Ga", "Ga", "Sb", "Ga", "Ge", "Ge", "Ge", "Ti", "Ti", "Ti", "Ge", "Ti", "Ti", "Ge", "Ge", "Ge", "Ge", "Ge", "Ge", "Ge", "Ge", "Ge", "Ti", "Ti", "Ti", "Ti", "Ti", "Ge", "Ge", "Ge", "Ge", "Ge", "Ge", "Ge", "Ge", "Ge", "Ge", "Ti", "Ti", "Ti", "Ti", "Ti", "Ge", "Ge", "Ge", "Ge", "Ge", "Ge", "Ge", "Ge", "Ge", "Ge", "Ti", "Ti", "Ti", "Ti", "Ti", "Ge", "Ge", "Ge", "Ge", "Ge", "Ge", "Ge", "Ge", "Ge", "Ge"], "cartesian_positions_angstrom": [[-2.152, -5.19, -15.97], [-6.424, -7.634, -15.868], [-2.118, -0.227, -15.934], [-6.466, -2.741, -15.864], [-10.786, -10.064, -15.793], [-4.234, -1.564, -15.146], [-8.681, -3.993, -15.121], [-4.269, -11.316, -15.097], [-4.236, -6.416, -15.062], [-8.688, -8.752, -14.979], [-6.467, -10.058, -14.725], [-6.504, -5.2, -14.657], [-6.414, -0.252, -14.553], [-2.124, -3.038, -14.185], [-10.802, -7.575, -14.061], [-8.678, -1.527, -13.926], [-8.585, -11.271, -13.834], [-4.426, -3.997, -13.778], [-4.306, -8.879, -13.787], [-8.613, -6.303, -13.492], [-2.276, -0.597, -13.22], [-6.507, -7.742, -13.09], [-6.454, -2.523, -13.078], [-10.704, -10.214, -12.224], [-2.035, -4.792, -12.029], [-4.769, -0.872, -12.109], [-4.307, -6.403, -12.093], [-12.892, -11.84, -12.133], [-6.54, -10.247, -11.884], [-6.654, -4.876, -11.75], [-8.719, -7.41, -9.988], [-8.67, -1.414, -9.918], [-2.086, -3.141, -9.859], [-10.719, -9.125, -9.769], [-4.27, -7.631, -9.706], [-4.343, -1.712, -9.674], [-6.603, -3.106, -9.625], [-6.609, -8.922, -9.528], [-10.837, -10.724, -7.632], [-8.666, -0.025, -7.636], [-8.713, -6.194, -7.629], [-4.344, -0.003, -7.602], [-2.125, -4.568, -7.591], [-6.506, -10.73, -7.593], [-4.307, -6.071, -7.567], [-6.558, -4.657, -7.509], [-8.672, -7.665, -5.42], [-4.336, -7.665, -5.42], [-4.336, -1.533, -5.42], [-8.672, -1.533, -5.42], [-6.504, -3.066, -5.42], [-2.168, -3.066, -5.42], [-6.504, -9.198, -5.42], [-10.84, -9.198, -5.42], [-6.504, -4.599, -3.252], [-2.168, -4.599, -3.252], [-6.504, -10.731, -3.252], [-10.84, -10.731, -3.252], [-4.336, 0.0, -3.252], [0.0, 0.0, -3.252], [-4.336, -6.132, -3.252], [-8.672, -6.132, -3.252], [-4.336, -1.533, -1.084], [-8.672, -1.533, -1.084], [-4.336, -7.665, -1.084], [-8.672, -7.665, -1.084], [-6.504, -9.198, -1.084], [-10.84, -9.198, -1.084], [-2.168, -3.066, -1.084], [-6.504, -3.066, -1.084], [-6.504, -10.731, 1.084], [-10.84, -10.731, 1.084], [-2.168, -4.599, 1.084], [-6.504, -4.599, 1.084], [-4.336, -6.132, 1.084], [-8.672, -6.132, 1.084], [0.0, 0.0, 1.084], [-4.336, 0.0, 1.084], [-4.336, -7.665, 3.252], [-8.672, -7.665, 3.252], [-8.672, -1.533, 3.252], [-4.336, -1.533, 3.252], [-2.168, -3.066, 3.252], [-6.504, -3.066, 3.252], [-10.84, -9.198, 3.252], [-6.504, -9.198, 3.252], [-2.168, -4.599, 5.42], [-6.504, -4.599, 5.42], [-10.84, -10.731, 5.42], [-6.504, -10.731, 5.42], [0.0, 0.0, 5.42], [-4.336, 0.0, 5.42], [-8.672, -6.132, 5.42], [-4.336, -6.132, 5.42], [-8.686, -7.686, 7.548], [-10.874, -9.166, 7.574], [-6.496, -9.162, 7.553], [-4.347, -7.634, 7.579], [-2.168, -3.082, 7.573], [-4.325, -1.542, 7.613], [-8.691, -1.546, 7.629], [-6.509, -3.088, 7.641], [-8.665, -12.042, 9.596], [-10.901, -10.677, 9.762], [-8.647, -6.197, 9.717], [-2.165, -4.687, 9.688], [-4.374, -12.212, 9.754], [-6.473, -10.562, 9.763], [-6.479, -4.674, 9.843], [-4.312, -6.241, 9.842], [-2.131, -2.838, 11.898], [-4.036, -7.913, 11.944], [-8.723, -7.666, 12.031], [-4.322, -0.796, 12.104], [-6.386, -9.307, 12.219], [-6.875, -3.618, 12.266], [-8.832, -0.671, 12.351], [-10.996, -11.204, 12.487], [-8.653, -5.186, 13.301], [-8.645, -10.348, 13.329], [-4.714, -3.834, 13.675], [-6.496, -1.61, 13.924], [-6.504, -11.524, 14.015], [-6.535, -6.596, 14.0], [-4.006, -6.268, 14.005], [-10.766, -8.969, 13.98], [-2.177, -4.223, 14.243], [-4.288, -10.29, 14.464], [-8.549, -2.895, 14.782], [-4.299, -0.543, 14.894], [-8.609, -7.804, 14.927], [-6.414, -9.064, 15.322], [-2.086, -1.708, 15.307], [-10.856, -11.518, 15.346], [-6.41, -4.244, 15.497], [-10.797, -6.635, 15.508], [-8.636, -5.378, 16.125], [-8.627, -10.294, 16.058], [-8.653, -0.458, 16.167], [-4.275, -2.884, 16.164], [-4.308, -7.873, 16.21], [-6.469, -11.499, 16.886], [-6.476, -1.71, 16.863], [-2.161, -4.158, 16.942], [-6.448, -6.616, 16.87], [-10.81, -9.107, 16.875], [-4.309, -10.298, 17.581], [-4.299, -0.48, 17.64], [-8.638, -2.924, 17.566], [-4.316, -5.378, 17.59], [-8.638, -7.843, 17.631], [-10.811, -11.528, 18.296], [-2.129, -1.698, 18.309], [-6.471, -4.157, 18.362], [-10.829, -6.624, 18.32], [-6.467, -9.062, 18.343], [-8.636, -0.488, 19.036], [-4.296, -2.923, 19.04], [-8.65, -5.385, 19.03], [-4.312, -7.837, 19.058], [-8.64, -10.284, 19.044], [-6.468, -11.526, 19.792], [-6.461, -1.703, 19.794], [-2.143, -4.148, 19.822], [-6.478, -6.619, 19.784], [-10.809, -9.049, 19.796], [-4.296, -0.481, 20.541], [-8.629, -2.922, 20.506], [-4.327, -5.391, 20.518], [-8.631, -7.843, 20.536], [-4.307, -10.283, 20.501], [-2.13, -1.705, 21.271], [-6.488, -4.165, 21.22], [-10.825, -6.621, 21.234], [-6.47, -9.07, 21.254], [-10.803, -11.498, 21.168], [-8.653, -0.447, 21.939], [-4.328, -2.968, 21.941], [-8.652, -5.395, 21.928], [-4.337, -7.887, 22.016], [-8.595, -10.288, 21.951]]}}, {"contact_face": "(001)", "contact_strains_percent": [-0.1, -1.9], "area_angstrom2": 106.4, "formula": "Ga52Ge78Sb52Ti41", "electron_barrier_eV": 0.22, "hole_barrier_eV": 0.32, "interface_energy_J_per_m2": 1.2, "k_mesh": [4, 2, 1], "largest_force_eV_per_angstrom": 0.067, "relaxation_settled": true, "thickest_mixed_layer_angstrom": 0.1, "contact_atoms": 119, "contact_atoms_over_3.6_angstrom_from_the_semiconductors": 90, "structure_from_the_learned_potential": {"lattice_angstrom": [[-8.672, 0.0, 0.0], [-4.336, -12.264, 0.0], [-2.856, 2.328, 46.193]], "species": ["Ge", "Ge", "Ge", "Ge", "Ge", "Ge", "Ge", "Ge", "Ge", "Ge", "Ti", "Ti", "Ti", "Ti", "Ti", "Ge", "Ge", "Ti", "Ti", "Ge", "Ti", "Ti", "Ge", "Ge", "Ti", "Ge", "Ge", "Ge", "Ge", "Ga", "Sb", "Ga", "Ga", "Sb", "Sb", "Ga", "Sb", "Sb", "Sb", "Sb", "Ga", "Ga", "Sb", "Ga", "Ga", "Ga", "Ga", "Sb", "Ga", "Ga", "Sb", "Sb", "Sb", "Sb", "Sb", "Sb", "Sb", "Ga", "Ga", "Ga", "Ga", "Sb", "Sb", "Sb", "Sb", "Ga", "Ga", "Ga", "Ga", "Sb", "Sb", "Sb", "Sb", "Ga", "Ga", "Ga", "Ga", "Sb", "Sb", "Sb", "Sb", "Ga", "Ga", "Ga", "Ga", "Sb", "Sb", "Sb", "Sb", "Ga", "Ga", "Ga", "Ga", "Sb", "Sb", "Sb", "Sb", "Ga", "Ga", "Ga", "Ga", "Ga", "Ga", "Ga", "Ga", "Sb", "Sb", "Sb", "Sb", "Sb", "Ga", "Sb", "Sb", "Sb", "Ga", "Ga", "Ga", "Ga", "Ga", "Sb", "Ga", "Ga", "Sb", "Sb", "Sb", "Sb", "Sb", "Sb", "Sb", "Ga", "Ga", "Ga", "Ti", "Ga", "Ge", "Ge", "Ge", "Ge", "Ti", "Ti", "Ge", "Ti", "Ge", "Ge", "Ti", "Ti", "Ge", "Ge", "Ti", "Ti", "Ge", "Ti", "Ti", "Ge", "Ti", "Ge", "Ge", "Ge", "Ge", "Ge", "Ge", "Ge", "Ge", "Ge", "Ge", "Ge", "Ge", "Ge", "Ge", "Ge", "Ge", "Ge", "Ge", "Ti", "Ti", "Ti", "Ti", "Ti", "Ti", "Ti", "Ti", "Ti", "Ti", "Ge", "Ge", "Ge", "Ge", "Ge", "Ge", "Ge", "Ge", "Ge", "Ge", "Ge", "Ge", "Ge", "Ge", "Ge", "Ge", "Ge", "Ge", "Ge", "Ge", "Ti", "Ti", "Ti", "Ti", "Ti", "Ti", "Ti", "Ti", "Ti", "Ti", "Ge", "Ge", "Ge", "Ge", "Ge", "Ge", "Ge", "Ge", "Ge", "Ge"], "cartesian_positions_angstrom": [[-3.258, -8.69, -16.638], [-9.137, -3.808, -16.629], [-3.303, -3.795, -16.62], [-7.684, -11.152, -16.641], [-4.849, -11.277, -16.617], [-4.775, -1.386, -16.562], [-9.026, -8.739, -16.545], [-7.634, -1.271, -16.547], [-7.713, -6.241, -16.468], [-4.782, -6.221, -16.47], [-10.62, -11.146, -16.584], [-6.253, -3.789, -16.513], [-10.626, -6.285, -16.51], [-1.916, -1.344, -16.496], [-6.156, -8.701, -16.442], [-4.067, -10.057, -14.571], [-9.106, -11.153, -14.524], [-6.188, -1.441, -14.462], [-1.85, -3.589, -14.473], [-4.558, -3.998, -14.444], [-10.462, -8.761, -14.402], [-6.363, -11.352, -14.421], [-7.832, -3.694, -14.341], [-9.24, -6.169, -14.318], [-6.324, -6.115, -14.29], [-8.917, -1.312, -14.274], [-7.676, -8.752, -14.242], [-3.99, -7.336, -14.208], [-3.575, -1.534, -14.164], [-12.961, -12.175, -12.135], [-10.744, -10.606, -12.071], [-8.53, -12.257, -12.03], [-4.397, -6.113, -11.928], [-6.633, -4.506, -11.892], [-2.235, -4.567, -11.893], [-8.765, -6.151, -11.831], [-6.467, -10.541, -11.832], [-8.698, -1.469, -9.886], [-4.294, -1.508, -9.81], [-4.311, -7.673, -9.765], [-10.844, -9.272, -9.762], [-2.155, -3.057, -9.745], [-8.69, -7.727, -9.729], [-6.507, -2.957, -9.701], [-6.474, -9.142, -9.607], [-8.666, -0.039, -7.628], [-4.348, -0.014, -7.605], [-6.502, -4.597, -7.603], [-4.316, -6.128, -7.595], [-8.677, -6.132, -7.594], [-10.852, -10.756, -7.579], [-2.157, -4.584, -7.583], [-6.499, -10.774, -7.547], [-8.672, -7.665, -5.42], [-4.336, -7.665, -5.42], [-4.336, -1.533, -5.42], [-8.672, -1.533, -5.42], [-6.504, -3.066, -5.42], [-2.168, -3.066, -5.42], [-6.504, -9.198, -5.42], [-10.84, -9.198, -5.42], [-6.504, -4.599, -3.252], [-2.168, -4.599, -3.252], [-6.504, -10.731, -3.252], [-10.84, -10.731, -3.252], [-4.336, 0.0, -3.252], [0.0, 0.0, -3.252], [-4.336, -6.132, -3.252], [-8.672, -6.132, -3.252], [-4.336, -1.533, -1.084], [-8.672, -1.533, -1.084], [-4.336, -7.665, -1.084], [-8.672, -7.665, -1.084], [-6.504, -9.198, -1.084], [-10.84, -9.198, -1.084], [-2.168, -3.066, -1.084], [-6.504, -3.066, -1.084], [-6.504, -10.731, 1.084], [-10.84, -10.731, 1.084], [-2.168, -4.599, 1.084], [-6.504, -4.599, 1.084], [-4.336, -6.132, 1.084], [-8.672, -6.132, 1.084], [0.0, 0.0, 1.084], [-4.336, 0.0, 1.084], [-4.336, -7.665, 3.252], [-8.672, -7.665, 3.252], [-8.672, -1.533, 3.252], [-4.336, -1.533, 3.252], [-2.168, -3.066, 3.252], [-6.504, -3.066, 3.252], [-10.84, -9.198, 3.252], [-6.504, -9.198, 3.252], [-2.168, -4.599, 5.42], [-6.504, -4.599, 5.42], [-10.84, -10.731, 5.42], [-6.504, -10.731, 5.42], [0.0, 0.0, 5.42], [-4.336, 0.0, 5.42], [-8.672, -6.132, 5.42], [-4.336, -6.132, 5.42], [-2.164, -3.04, 7.559], [-6.493, -9.198, 7.574], [-10.851, -9.198, 7.584], [-6.507, -3.068, 7.586], [-8.672, -7.676, 7.594], [-4.342, -1.527, 7.596], [-4.34, -7.657, 7.609], [-8.664, -1.519, 7.629], [-2.204, -4.602, 9.695], [-8.69, -6.077, 9.717], [-6.5, -10.763, 9.722], [-10.834, -10.73, 9.757], [-6.5, -4.578, 9.777], [-4.346, -0.024, 9.79], [-4.351, -6.139, 9.795], [-8.662, 0.006, 9.834], [-6.382, -9.102, 11.744], [-2.175, -3.044, 11.808], [-8.644, -7.695, 11.874], [-10.873, -9.211, 11.921], [-6.49, -3.031, 11.942], [-4.308, -1.498, 11.996], [-8.695, -1.551, 12.04], [-4.271, -7.549, 12.045], [-2.052, -4.607, 13.949], [-11.033, -10.963, 13.933], [-6.599, -4.46, 14.163], [-6.565, -10.172, 14.17], [-8.581, -12.154, 14.2], [-8.628, -6.328, 14.306], [-4.391, -6.036, 14.352], [-9.111, -9.028, 14.438], [-0.703, -1.108, 14.611], [-1.185, -2.896, 16.3], [-10.073, -7.584, 16.321], [-7.918, -0.102, 16.334], [-4.228, -7.69, 16.346], [-2.497, -0.133, 16.416], [-7.052, -7.789, 16.412], [-5.236, -10.136, 16.525], [-7.041, -2.757, 16.553], [-4.858, -1.312, 16.463], [-4.797, -4.04, 16.574], [-2.503, -5.215, 16.604], [-11.255, -9.914, 16.59], [-8.44, -10.151, 16.616], [-8.306, -5.193, 16.654], [-2.631, -2.737, 18.581], [-11.3, -7.597, 18.682], [-1.011, -0.284, 18.538], [-6.877, -10.044, 18.658], [-6.865, -0.268, 18.698], [-5.542, -7.525, 18.576], [-6.841, -5.095, 18.727], [-8.423, -7.596, 18.609], [-3.968, -0.207, 18.644], [-8.438, -2.675, 18.697], [-4.043, -5.224, 18.742], [-9.844, -10.127, 18.726], [-9.786, -5.174, 18.76], [-3.987, -9.995, 18.775], [-5.519, -2.688, 18.787], [-6.189, -1.434, 20.916], [-6.169, -11.318, 20.816], [-10.512, -8.804, 20.881], [-6.217, -6.377, 20.889], [-1.888, -3.9, 20.876], [-7.672, -3.921, 20.888], [-3.283, -1.485, 20.822], [-11.983, -11.308, 20.894], [-7.638, -8.827, 20.838], [-3.306, -6.4, 20.916], [-9.089, -6.404, 20.914], [-4.752, -3.938, 20.931], [-9.086, -1.453, 20.905], [-9.071, -11.303, 20.89], [-4.77, -8.794, 20.886], [-4.728, -1.473, 23.057], [-4.761, -11.291, 23.051], [-9.078, -8.824, 23.05], [-4.766, -6.372, 23.072], [-9.099, -3.922, 23.063], [-7.641, -6.377, 23.08], [-3.31, -3.938, 23.094], [-7.657, -1.488, 23.087], [-7.61, -11.291, 23.038], [-3.318, -8.851, 23.054], [-6.203, -3.914, 23.089], [-1.87, -1.478, 23.07], [-10.51, -11.265, 23.067], [-6.208, -8.83, 23.059], [-10.522, -6.362, 23.089], [-4.016, -2.686, 25.266], [-8.372, -0.235, 25.251], [-8.351, -10.057, 25.227], [-4.019, -7.592, 25.23], [-8.373, -5.146, 25.27], [-5.486, -5.159, 25.278], [-1.137, -2.703, 25.265], [-5.481, -0.267, 25.242], [-5.473, -10.063, 25.241], [-9.803, -7.619, 25.259], [-6.933, -7.608, 25.266], [-2.578, -5.153, 25.294], [-6.93, -2.697, 25.28], [-2.584, -0.241, 25.265], [-11.26, -10.058, 25.253], [-2.576, -2.716, 27.438], [-6.924, -0.245, 27.404], [-6.92, -10.068, 27.404], [-11.264, -7.601, 27.394], [-6.941, -5.129, 27.456], [-5.479, -7.642, 27.412], [-9.793, -5.149, 27.51], [-5.479, -2.744, 27.445], [-1.142, -0.266, 27.451], [-9.806, -10.091, 27.419], [-4.008, -5.149, 27.483], [-8.384, -2.694, 27.474], [-4.032, -0.216, 27.442], [-4.026, -10.055, 27.441], [-8.364, -7.568, 27.475]]}, "structure_relaxed_in_r2scan": {"lattice_angstrom": [[-8.672, 0.0, 0.0], [-4.336, -12.264, 0.0], [-2.847, 2.321, 46.264]], "species": ["Ge", "Ge", "Ge", "Ge", "Ge", "Ge", "Ge", "Ge", "Ge", "Ge", "Ti", "Ti", "Ti", "Ti", "Ti", "Ge", "Ge", "Ti", "Ti", "Ge", "Ti", "Ti", "Ge", "Ge", "Ti", "Ge", "Ge", "Ge", "Ge", "Ga", "Sb", "Ga", "Ga", "Sb", "Sb", "Ga", "Sb", "Sb", "Sb", "Sb", "Ga", "Ga", "Sb", "Ga", "Ga", "Ga", "Ga", "Sb", "Ga", "Ga", "Sb", "Sb", "Sb", "Sb", "Sb", "Sb", "Sb", "Ga", "Ga", "Ga", "Ga", "Sb", "Sb", "Sb", "Sb", "Ga", "Ga", "Ga", "Ga", "Sb", "Sb", "Sb", "Sb", "Ga", "Ga", "Ga", "Ga", "Sb", "Sb", "Sb", "Sb", "Ga", "Ga", "Ga", "Ga", "Sb", "Sb", "Sb", "Sb", "Ga", "Ga", "Ga", "Ga", "Sb", "Sb", "Sb", "Sb", "Ga", "Ga", "Ga", "Ga", "Ga", "Ga", "Ga", "Ga", "Sb", "Sb", "Sb", "Sb", "Sb", "Ga", "Sb", "Sb", "Sb", "Ga", "Ga", "Ga", "Ga", "Ga", "Sb", "Ga", "Ga", "Sb", "Sb", "Sb", "Sb", "Sb", "Sb", "Sb", "Ga", "Ga", "Ga", "Ti", "Ga", "Ge", "Ge", "Ge", "Ge", "Ti", "Ti", "Ge", "Ti", "Ge", "Ge", "Ti", "Ti", "Ge", "Ge", "Ti", "Ti", "Ge", "Ti", "Ti", "Ge", "Ti", "Ge", "Ge", "Ge", "Ge", "Ge", "Ge", "Ge", "Ge", "Ge", "Ge", "Ge", "Ge", "Ge", "Ge", "Ge", "Ge", "Ge", "Ge", "Ti", "Ti", "Ti", "Ti", "Ti", "Ti", "Ti", "Ti", "Ti", "Ti", "Ge", "Ge", "Ge", "Ge", "Ge", "Ge", "Ge", "Ge", "Ge", "Ge", "Ge", "Ge", "Ge", "Ge", "Ge", "Ge", "Ge", "Ge", "Ge", "Ge", "Ti", "Ti", "Ti", "Ti", "Ti", "Ti", "Ti", "Ti", "Ti", "Ti", "Ge", "Ge", "Ge", "Ge", "Ge", "Ge", "Ge", "Ge", "Ge", "Ge"], "cartesian_positions_angstrom": [[-3.274, -8.66, -16.669], [-9.158, -3.804, -16.635], [-3.396, -3.829, -16.55], [-7.69, -11.137, -16.705], [-4.808, -11.272, -16.609], [-4.764, -1.353, -16.596], [-9.037, -8.729, -16.603], [-7.676, -1.281, -16.556], [-7.729, -6.23, -16.492], [-4.778, -6.208, -16.482], [-10.633, -11.151, -16.615], [-6.266, -3.784, -16.572], [-10.637, -6.256, -16.521], [-1.932, -1.345, -16.476], [-6.189, -8.714, -16.546], [-4.189, -9.843, -14.588], [-9.095, -11.074, -14.584], [-6.167, -1.26, -14.503], [-1.86, -3.633, -14.488], [-4.755, -3.714, -14.374], [-10.465, -8.747, -14.454], [-6.391, -11.212, -14.478], [-7.781, -3.689, -14.358], [-9.295, -6.2, -14.303], [-6.335, -6.044, -14.321], [-8.959, -1.328, -14.273], [-7.642, -8.702, -14.375], [-3.859, -7.136, -14.228], [-3.504, -1.475, -14.14], [-12.912, -12.228, -12.15], [-10.695, -10.628, -12.116], [-8.499, -12.379, -12.042], [-4.383, -6.104, -11.941], [-6.63, -4.566, -11.849], [-2.268, -4.47, -11.864], [-8.843, -6.101, -11.818], [-6.437, -10.65, -11.82], [-8.662, -1.483, -9.88], [-4.314, -1.51, -9.752], [-4.282, -7.706, -9.798], [-10.814, -9.317, -9.767], [-2.159, -3.018, -9.691], [-8.684, -7.744, -9.753], [-6.495, -2.991, -9.666], [-6.464, -9.166, -9.638], [-8.663, -0.038, -7.627], [-4.347, 0.005, -7.579], [-6.494, -4.629, -7.587], [-4.304, -6.155, -7.62], [-8.674, -6.156, -7.61], [-10.853, -10.756, -7.561], [-2.148, -4.598, -7.575], [-6.493, -10.767, -7.55], [-8.672, -7.665, -5.42], [-4.336, -7.665, -5.42], [-4.336, -1.533, -5.42], [-8.672, -1.533, -5.42], [-6.504, -3.066, -5.42], [-2.168, -3.066, -5.42], [-6.504, -9.198, -5.42], [-10.84, -9.198, -5.42], [-6.504, -4.599, -3.252], [-2.168, -4.599, -3.252], [-6.504, -10.731, -3.252], [-10.84, -10.731, -3.252], [-4.336, 0.0, -3.252], [0.0, 0.0, -3.252], [-4.336, -6.132, -3.252], [-8.672, -6.132, -3.252], [-4.336, -1.533, -1.084], [-8.672, -1.533, -1.084], [-4.336, -7.665, -1.084], [-8.672, -7.665, -1.084], [-6.504, -9.198, -1.084], [-10.84, -9.198, -1.084], [-2.168, -3.066, -1.084], [-6.504, -3.066, -1.084], [-6.504, -10.731, 1.084], [-10.84, -10.731, 1.084], [-2.168, -4.599, 1.084], [-6.504, -4.599, 1.084], [-4.336, -6.132, 1.084], [-8.672, -6.132, 1.084], [0.0, 0.0, 1.084], [-4.336, 0.0, 1.084], [-4.336, -7.665, 3.252], [-8.672, -7.665, 3.252], [-8.672, -1.533, 3.252], [-4.336, -1.533, 3.252], [-2.168, -3.066, 3.252], [-6.504, -3.066, 3.252], [-10.84, -9.198, 3.252], [-6.504, -9.198, 3.252], [-2.168, -4.599, 5.42], [-6.504, -4.599, 5.42], [-10.84, -10.731, 5.42], [-6.504, -10.731, 5.42], [0.0, 0.0, 5.42], [-4.336, 0.0, 5.42], [-8.672, -6.132, 5.42], [-4.336, -6.132, 5.42], [-2.161, -3.038, 7.556], [-6.494, -9.2, 7.57], [-10.848, -9.204, 7.586], [-6.502, -3.068, 7.581], [-8.669, -7.678, 7.593], [-4.339, -1.523, 7.596], [-4.339, -7.667, 7.598], [-8.658, -1.521, 7.626], [-2.208, -4.625, 9.67], [-8.684, -6.076, 9.716], [-6.491, -10.767, 9.704], [-10.837, -10.736, 9.754], [-6.487, -4.588, 9.754], [-4.339, -0.018, 9.793], [-4.348, -6.165, 9.79], [-8.662, -0.011, 9.842], [-6.366, -9.118, 11.736], [-2.177, -3.087, 11.784], [-8.632, -7.699, 11.864], [-10.856, -9.23, 11.921], [-6.474, -3.031, 11.9], [-4.294, -1.51, 11.982], [-8.699, -1.581, 12.029], [-4.257, -7.552, 12.058], [-2.009, -4.661, 13.93], [-11.052, -10.991, 13.928], [-6.585, -4.42, 14.144], [-6.661, -10.244, 14.125], [-8.628, -12.219, 14.208], [-8.55, -6.33, 14.307], [-4.389, -6.024, 14.387], [-9.135, -9.044, 14.452], [-0.746, -1.129, 14.562], [-1.22, -2.883, 16.234], [-10.052, -7.631, 16.386], [-8.036, -0.135, 16.357], [-4.18, -7.727, 16.302], [-2.461, -0.118, 16.378], [-7.098, -7.73, 16.433], [-5.311, -10.104, 16.511], [-7.039, -2.74, 16.538], [-4.838, -1.266, 16.495], [-4.738, -3.984, 16.556], [-2.491, -5.214, 16.597], [-11.3, -9.937, 16.566], [-8.437, -10.111, 16.614], [-8.273, -5.169, 16.659], [-2.63, -2.728, 18.524], [-11.306, -7.599, 18.693], [-1.035, -0.264, 18.548], [-6.892, -10.02, 18.66], [-6.841, -0.246, 18.656], [-5.517, -7.509, 18.549], [-6.832, -5.092, 18.739], [-8.419, -7.56, 18.634], [-3.97, -0.16, 18.631], [-8.444, -2.656, 18.68], [-4.063, -5.234, 18.719], [-9.842, -10.094, 18.702], [-9.791, -5.142, 18.754], [-4.032, -10.001, 18.758], [-5.504, -2.703, 18.791], [-6.207, -1.439, 20.913], [-6.194, -11.298, 20.838], [-10.526, -8.809, 20.891], [-6.224, -6.381, 20.897], [-1.901, -3.894, 20.88], [-7.673, -3.907, 20.893], [-3.283, -1.461, 20.816], [-11.98, -11.299, 20.877], [-7.64, -8.807, 20.857], [-3.296, -6.375, 20.917], [-9.098, -6.38, 20.919], [-4.759, -3.94, 20.943], [-9.096, -1.448, 20.897], [-9.084, -11.284, 20.891], [-4.776, -8.784, 20.884], [-4.739, -1.471, 23.068], [-4.76, -11.284, 23.065], [-9.086, -8.82, 23.069], [-4.77, -6.362, 23.082], [-9.099, -3.913, 23.085], [-7.646, -6.368, 23.092], [-3.311, -3.919, 23.113], [-7.661, -1.476, 23.098], [-7.618, -11.282, 23.06], [-3.318, -8.835, 23.064], [-6.216, -3.911, 23.107], [-1.877, -1.467, 23.083], [-10.524, -11.262, 23.077], [-6.211, -8.825, 23.066], [-10.531, -6.359, 23.104], [-4.04, -2.686, 25.3], [-8.382, -0.23, 25.283], [-8.361, -10.055, 25.247], [-4.034, -7.586, 25.24], [-8.378, -5.146, 25.293], [-5.48, -5.141, 25.302], [-1.14, -2.696, 25.29], [-5.486, -0.257, 25.265], [-5.467, -10.057, 25.264], [-9.795, -7.607, 25.271], [-6.926, -7.603, 25.273], [-2.587, -5.149, 25.314], [-6.928, -2.69, 25.298], [-2.59, -0.233, 25.289], [-11.257, -10.05, 25.267], [-2.582, -2.705, 27.482], [-6.922, -0.26, 27.449], [-6.922, -10.063, 27.43], [-11.264, -7.593, 27.401], [-6.946, -5.131, 27.49], [-5.475, -7.623, 27.444], [-9.803, -5.152, 27.526], [-5.483, -2.691, 27.503], [-1.142, -0.255, 27.477], [-9.8, -10.087, 27.448], [-4.027, -5.14, 27.514], [-8.387, -2.707, 27.494], [-4.056, -0.231, 27.498], [-4.026, -10.05, 27.464], [-8.352, -7.61, 27.498]]}}, {"contact_face": "(001)", "contact_strains_percent": [0.6, -2.6], "area_angstrom2": 106.4, "formula": "Ga48Ge75Sb48Ti41", "electron_barrier_eV": 0.23, "hole_barrier_eV": 0.31, "interface_energy_J_per_m2": 1.2, "k_mesh": [4, 2, 1], "largest_force_eV_per_angstrom": 0.055, "relaxation_settled": true, "thickest_mixed_layer_angstrom": 0.2, "contact_atoms": 116, "contact_atoms_over_3.6_angstrom_from_the_semiconductors": 90, "structure_from_the_learned_potential": {"lattice_angstrom": [[-8.672, 0.0, 0.0], [-4.336, -12.264, 0.0], [4.512, 4.732, 43.806]], "species": ["Ge", "Ge", "Ge", "Ge", "Ge", "Ti", "Ge", "Ge", "Ti", "Ge", "Ti", "Ge", "Ti", "Ge", "Ti", "Ge", "Ti", "Ti", "Ti", "Ti", "Ge", "Ti", "Ge", "Ge", "Ge", "Ge", "Ge", "Sb", "Sb", "Ga", "Ga", "Sb", "Ga", "Sb", "Ga", "Ga", "Ga", "Sb", "Sb", "Sb", "Sb", "Ga", "Ga", "Ga", "Sb", "Sb", "Sb", "Ga", "Sb", "Ga", "Ga", "Sb", "Sb", "Sb", "Sb", "Ga", "Ga", "Ga", "Ga", "Sb", "Sb", "Sb", "Sb", "Ga", "Ga", "Ga", "Ga", "Sb", "Sb", "Sb", "Sb", "Ga", "Ga", "Ga", "Ga", "Sb", "Sb", "Sb", "Sb", "Ga", "Ga", "Ga", "Ga", "Sb", "Sb", "Sb", "Sb", "Ga", "Ga", "Ga", "Ga", "Sb", "Sb", "Sb", "Sb", "Ga", "Ga", "Ga", "Ga", "Sb", "Ga", "Ga", "Sb", "Ga", "Ga", "Sb", "Sb", "Ga", "Sb", "Ga", "Ga", "Sb", "Sb", "Sb", "Ga", "Sb", "Ga", "Ga", "Sb", "Ga", "Ti", "Ga", "Sb", "Sb", "Ge", "Ge", "Ge", "Ti", "Ge", "Ti", "Ge", "Ti", "Ti", "Ti", "Ge", "Ge", "Ge", "Ti", "Ti", "Ge", "Ti", "Ti", "Ge", "Ti", "Ge", "Ge", "Ge", "Ge", "Ge", "Ge", "Ge", "Ge", "Ge", "Ge", "Ge", "Ge", "Ge", "Ge", "Ge", "Ge", "Ge", "Ge", "Ti", "Ti", "Ti", "Ti", "Ti", "Ge", "Ge", "Ge", "Ge", "Ge", "Ti", "Ti", "Ti", "Ti", "Ti", "Ge", "Ge", "Ge", "Ge", "Ge", "Ge", "Ge", "Ge", "Ge", "Ge", "Ge", "Ge", "Ge", "Ge", "Ge", "Ti", "Ti", "Ti", "Ti", "Ti", "Ge", "Ge", "Ge", "Ge", "Ge", "Ti", "Ti", "Ti", "Ti", "Ti", "Ge", "Ge", "Ge", "Ge", "Ge"], "cartesian_positions_angstrom": [[-7.45, -8.443, -16.462], [-2.968, -1.3, -16.408], [-6.126, -11.062, -16.401], [-3.149, -5.971, -16.418], [-11.618, -10.956, -16.378], [-8.932, -6.125, -16.459], [-10.494, -8.477, -16.38], [-6.046, -1.326, -16.332], [-4.507, -3.649, -16.448], [-7.327, -3.734, -16.262], [-4.589, -8.525, -16.41], [-5.886, -6.038, -16.224], [-8.858, -1.213, -16.338], [-1.637, -3.858, -16.221], [-8.888, -10.963, -16.276], [-4.543, -10.89, -14.494], [-6.848, -9.603, -14.316], [-11.029, -7.029, -14.288], [-8.699, -4.456, -14.159], [-2.445, -2.503, -14.203], [-3.713, -0.136, -14.211], [-6.647, -0.065, -14.179], [-5.266, -2.433, -14.104], [-9.616, -9.332, -14.107], [-8.139, -7.154, -14.132], [-4.892, -7.88, -13.955], [-8.716, -1.666, -13.76], [-2.22, -4.561, -12.202], [-6.44, -4.33, -12.215], [-4.47, -6.189, -12.144], [-8.58, -6.06, -11.905], [-10.786, -10.664, -11.885], [-0.045, -0.07, -11.837], [-6.465, -10.655, -11.778], [-8.612, -12.2, -11.729], [-2.148, -3.16, -9.828], [-6.505, -3.132, -9.836], [-4.356, -7.544, -9.809], [-8.65, -7.609, -9.768], [-4.325, -1.635, -9.744], [-8.654, -1.609, -9.707], [-10.877, -9.088, -9.722], [-6.458, -9.128, -9.671], [-4.324, -0.028, -7.611], [-10.835, -10.731, -7.617], [-6.496, -4.598, -7.61], [-2.165, -4.605, -7.598], [-0.006, -0.012, -7.583], [-6.505, -10.727, -7.571], [-4.331, -6.12, -7.574], [-8.667, -6.112, -7.566], [-8.672, -7.665, -5.42], [-4.336, -7.665, -5.42], [-4.336, -1.533, -5.42], [-8.672, -1.533, -5.42], [-6.504, -3.066, -5.42], [-2.168, -3.066, -5.42], [-6.504, -9.198, -5.42], [-10.84, -9.198, -5.42], [-6.504, -4.599, -3.252], [-2.168, -4.599, -3.252], [-6.504, -10.731, -3.252], [-10.84, -10.731, -3.252], [-4.336, 0.0, -3.252], [0.0, 0.0, -3.252], [-4.336, -6.132, -3.252], [-8.672, -6.132, -3.252], [-4.336, -1.533, -1.084], [-8.672, -1.533, -1.084], [-4.336, -7.665, -1.084], [-8.672, -7.665, -1.084], [-6.504, -9.198, -1.084], [-10.84, -9.198, -1.084], [-2.168, -3.066, -1.084], [-6.504, -3.066, -1.084], [-6.504, -10.731, 1.084], [-10.84, -10.731, 1.084], [-2.168, -4.599, 1.084], [-6.504, -4.599, 1.084], [-4.336, -6.132, 1.084], [-8.672, -6.132, 1.084], [0.0, 0.0, 1.084], [-4.336, 0.0, 1.084], [-4.336, -7.665, 3.252], [-8.672, -7.665, 3.252], [-8.672, -1.533, 3.252], [-4.336, -1.533, 3.252], [-2.168, -3.066, 3.252], [-6.504, -3.066, 3.252], [-10.84, -9.198, 3.252], [-6.504, -9.198, 3.252], [-2.168, -4.599, 5.42], [-6.504, -4.599, 5.42], [-10.84, -10.731, 5.42], [-6.504, -10.731, 5.42], [0.0, 0.0, 5.42], [-4.336, 0.0, 5.42], [-8.672, -6.132, 5.42], [-4.336, -6.132, 5.42], [-8.69, -1.587, 7.496], [-6.487, -3.052, 7.541], [-2.205, -3.088, 7.593], [-8.686, -7.673, 7.603], [-6.504, -9.197, 7.605], [-10.851, -9.219, 7.617], [-4.343, -1.505, 7.628], [-4.329, -7.671, 7.652], [-8.675, -0.009, 9.549], [-6.489, -4.618, 9.637], [-4.297, -6.057, 9.775], [-8.673, -6.147, 9.78], [-2.15, -4.555, 9.796], [-6.497, -10.726, 9.825], [-10.869, -10.729, 9.858], [-4.334, -0.052, 9.877], [-8.638, -1.634, 11.64], [-6.387, -3.083, 11.788], [-2.278, -2.968, 11.95], [-8.797, -7.738, 11.955], [-11.227, -9.115, 12.071], [-4.467, -11.096, 12.149], [-6.558, -9.294, 12.225], [-4.376, -1.275, 12.259], [-4.588, -6.56, 12.435], [-6.592, -4.903, 13.622], [-11.471, -11.415, 14.066], [-6.111, -11.083, 14.113], [-4.365, -8.908, 14.071], [-1.439, -3.707, 14.205], [-4.282, -3.748, 14.182], [-2.69, -6.01, 14.202], [-8.783, -11.27, 14.33], [-8.755, -6.201, 14.361], [-8.883, -1.24, 14.366], [-10.017, -8.864, 14.406], [-6.503, -2.257, 14.6], [-6.623, -7.648, 14.601], [-6.542, -5.04, 16.383], [-10.845, -7.474, 16.438], [-3.62, -10.035, 16.322], [-6.548, -9.939, 16.456], [-6.534, -0.123, 16.466], [-3.733, -5.066, 16.377], [-2.206, -2.585, 16.508], [-3.63, -0.278, 16.374], [-4.906, -7.488, 16.384], [-4.939, -2.541, 16.475], [-9.406, -5.0, 16.501], [-0.852, -0.064, 16.477], [-8.112, -2.633, 16.493], [-9.327, -10.039, 16.542], [-8.118, -7.545, 16.546], [-7.263, -1.384, 18.619], [-2.925, -3.833, 18.646], [-7.22, -6.272, 18.616], [-11.592, -8.761, 18.587], [-7.291, -11.211, 18.615], [-1.471, -1.35, 18.673], [-5.814, -3.831, 18.611], [-10.158, -6.275, 18.666], [-5.78, -8.716, 18.602], [-10.167, -11.208, 18.686], [-4.374, -1.366, 18.704], [-8.698, -3.823, 18.704], [-4.36, -6.275, 18.643], [-8.7, -8.735, 18.708], [-4.364, -11.159, 18.657], [-3.642, -2.618, 20.85], [-7.962, -5.078, 20.85], [-3.613, -7.521, 20.824], [-7.942, -9.965, 20.848], [-7.989, -0.145, 20.822], [-6.541, -2.602, 20.829], [-2.205, -5.049, 20.85], [-6.53, -7.507, 20.836], [-10.866, -9.938, 20.841], [-2.207, -0.133, 20.85], [-9.442, -2.601, 20.858], [-5.109, -5.062, 20.841], [-9.446, -7.5, 20.873], [-5.106, -9.933, 20.836], [-5.084, -0.137, 20.866], [-7.274, -3.821, 23.029], [-2.938, -6.286, 23.037], [-7.266, -8.728, 23.058], [-11.594, -11.18, 23.003], [-2.928, -1.364, 23.032], [-1.48, -3.84, 23.051], [-5.791, -6.306, 23.055], [-10.101, -8.762, 23.075], [-5.788, -11.176, 23.034], [-5.813, -1.383, 23.017], [-4.374, -3.837, 23.029], [-8.691, -6.282, 23.059], [-4.359, -8.722, 23.046], [-8.698, -11.177, 23.039], [-8.694, -1.368, 23.009], [-3.683, -5.059, 25.244], [-7.981, -7.514, 25.278], [-3.632, -9.98, 25.198], [-3.59, -0.121, 25.252], [-7.998, -2.555, 25.237], [-6.551, -5.041, 25.206], [-10.874, -7.515, 25.212], [-6.536, -9.978, 25.239], [-6.499, -0.126, 25.17], [-2.184, -2.568, 25.2], [-9.43, -5.064, 25.257], [-5.071, -7.523, 25.303], [-9.41, -10.027, 25.328], [-0.776, -0.173, 25.217], [-5.09, -2.598, 25.192]]}, "structure_relaxed_in_r2scan": {"lattice_angstrom": [[-8.672, 0.0, 0.0], [-4.336, -12.264, 0.0], [4.517, 4.795, 43.869]], "species": ["Ge", "Ge", "Ge", "Ge", "Ge", "Ti", "Ge", "Ge", "Ti", "Ge", "Ti", "Ge", "Ti", "Ge", "Ti", "Ge", "Ti", "Ti", "Ti", "Ti", "Ge", "Ti", "Ge", "Ge", "Ge", "Ge", "Ge", "Sb", "Sb", "Ga", "Ga", "Sb", "Ga", "Sb", "Ga", "Ga", "Ga", "Sb", "Sb", "Sb", "Sb", "Ga", "Ga", "Ga", "Sb", "Sb", "Sb", "Ga", "Sb", "Ga", "Ga", "Sb", "Sb", "Sb", "Sb", "Ga", "Ga", "Ga", "Ga", "Sb", "Sb", "Sb", "Sb", "Ga", "Ga", "Ga", "Ga", "Sb", "Sb", "Sb", "Sb", "Ga", "Ga", "Ga", "Ga", "Sb", "Sb", "Sb", "Sb", "Ga", "Ga", "Ga", "Ga", "Sb", "Sb", "Sb", "Sb", "Ga", "Ga", "Ga", "Ga", "Sb", "Sb", "Sb", "Sb", "Ga", "Ga", "Ga", "Ga", "Sb", "Ga", "Ga", "Sb", "Ga", "Ga", "Sb", "Sb", "Ga", "Sb", "Ga", "Ga", "Sb", "Sb", "Sb", "Ga", "Sb", "Ga", "Ga", "Sb", "Ga", "Ti", "Ga", "Sb", "Sb", "Ge", "Ge", "Ge", "Ti", "Ge", "Ti", "Ge", "Ti", "Ti", "Ti", "Ge", "Ge", "Ge", "Ti", "Ti", "Ge", "Ti", "Ti", "Ge", "Ti", "Ge", "Ge", "Ge", "Ge", "Ge", "Ge", "Ge", "Ge", "Ge", "Ge", "Ge", "Ge", "Ge", "Ge", "Ge", "Ge", "Ge", "Ge", "Ti", "Ti", "Ti", "Ti", "Ti", "Ge", "Ge", "Ge", "Ge", "Ge", "Ti", "Ti", "Ti", "Ti", "Ti", "Ge", "Ge", "Ge", "Ge", "Ge", "Ge", "Ge", "Ge", "Ge", "Ge", "Ge", "Ge", "Ge", "Ge", "Ge", "Ti", "Ti", "Ti", "Ti", "Ti", "Ge", "Ge", "Ge", "Ge", "Ge", "Ti", "Ti", "Ti", "Ti", "Ti", "Ge", "Ge", "Ge", "Ge", "Ge"], "cartesian_positions_angstrom": [[-7.419, -8.498, -16.472], [-3.01, -1.331, -16.415], [-6.142, -11.112, -16.431], [-3.17, -6.017, -16.432], [-11.62, -11.003, -16.378], [-8.982, -6.165, -16.456], [-10.481, -8.554, -16.372], [-6.074, -1.38, -16.36], [-4.535, -3.701, -16.468], [-7.368, -3.773, -16.268], [-4.583, -8.618, -16.387], [-5.887, -6.063, -16.172], [-8.881, -1.252, -16.348], [-1.687, -3.902, -16.244], [-8.883, -10.999, -16.274], [-4.59, -11.038, -14.527], [-6.848, -9.681, -14.35], [-11.077, -7.097, -14.332], [-8.776, -4.46, -14.206], [-2.479, -2.561, -14.231], [-3.788, -0.218, -14.193], [-6.654, -0.091, -14.193], [-5.287, -2.478, -14.158], [-9.585, -9.386, -14.11], [-8.136, -7.167, -14.158], [-5.12, -7.717, -14.052], [-8.786, -1.611, -13.77], [-2.272, -4.581, -12.228], [-6.509, -4.302, -12.211], [-4.549, -6.165, -12.158], [-8.595, -6.101, -11.919], [-10.734, -10.674, -11.865], [0.014, -0.061, -11.822], [-6.348, -10.565, -11.76], [-8.481, -12.132, -11.739], [-2.144, -3.154, -9.84], [-6.492, -3.103, -9.827], [-4.333, -7.515, -9.818], [-8.64, -7.611, -9.757], [-4.303, -1.604, -9.771], [-8.65, -1.596, -9.697], [-10.862, -9.078, -9.715], [-6.432, -9.092, -9.634], [-4.322, -0.022, -7.616], [-10.838, -10.729, -7.616], [-6.482, -4.59, -7.612], [-2.152, -4.591, -7.596], [-0.008, -0.004, -7.576], [-6.504, -10.723, -7.561], [-4.312, -6.104, -7.575], [-8.66, -6.104, -7.571], [-8.672, -7.665, -5.42], [-4.336, -7.665, -5.42], [-4.336, -1.533, -5.42], [-8.672, -1.533, -5.42], [-6.504, -3.066, -5.42], [-2.168, -3.066, -5.42], [-6.504, -9.198, -5.42], [-10.84, -9.198, -5.42], [-6.504, -4.599, -3.252], [-2.168, -4.599, -3.252], [-6.504, -10.731, -3.252], [-10.84, -10.731, -3.252], [-4.336, 0.0, -3.252], [0.0, 0.0, -3.252], [-4.336, -6.132, -3.252], [-8.672, -6.132, -3.252], [-4.336, -1.533, -1.084], [-8.672, -1.533, -1.084], [-4.336, -7.665, -1.084], [-8.672, -7.665, -1.084], [-6.504, -9.198, -1.084], [-10.84, -9.198, -1.084], [-2.168, -3.066, -1.084], [-6.504, -3.066, -1.084], [-6.504, -10.731, 1.084], [-10.84, -10.731, 1.084], [-2.168, -4.599, 1.084], [-6.504, -4.599, 1.084], [-4.336, -6.132, 1.084], [-8.672, -6.132, 1.084], [0.0, 0.0, 1.084], [-4.336, 0.0, 1.084], [-4.336, -7.665, 3.252], [-8.672, -7.665, 3.252], [-8.672, -1.533, 3.252], [-4.336, -1.533, 3.252], [-2.168, -3.066, 3.252], [-6.504, -3.066, 3.252], [-10.84, -9.198, 3.252], [-6.504, -9.198, 3.252], [-2.168, -4.599, 5.42], [-6.504, -4.599, 5.42], [-10.84, -10.731, 5.42], [-6.504, -10.731, 5.42], [0.0, 0.0, 5.42], [-4.336, 0.0, 5.42], [-8.672, -6.132, 5.42], [-4.336, -6.132, 5.42], [-8.686, -1.586, 7.491], [-6.488, -3.05, 7.54], [-2.197, -3.075, 7.579], [-8.687, -7.67, 7.606], [-6.509, -9.2, 7.605], [-10.851, -9.223, 7.62], [-4.34, -1.51, 7.613], [-4.333, -7.689, 7.63], [-8.703, -0.054, 9.578], [-6.482, -4.607, 9.638], [-4.292, -6.057, 9.731], [-8.662, -6.139, 9.795], [-2.16, -4.566, 9.75], [-6.512, -10.73, 9.811], [-10.888, -10.762, 9.836], [-4.339, -0.049, 9.851], [-8.791, -1.741, 11.645], [-6.457, -3.096, 11.812], [-2.476, -3.063, 11.938], [-8.763, -7.77, 11.96], [-11.258, -9.126, 12.02], [-4.483, -11.174, 12.193], [-6.396, -9.22, 12.144], [-4.494, -1.208, 12.252], [-4.553, -6.515, 12.41], [-6.56, -4.934, 13.609], [-11.412, -11.466, 14.037], [-6.023, -11.085, 14.179], [-4.32, -8.904, 14.058], [-1.42, -3.694, 14.179], [-4.25, -3.705, 14.155], [-2.662, -6.005, 14.196], [-8.735, -11.249, 14.345], [-8.73, -6.194, 14.353], [-8.816, -1.222, 14.37], [-10.105, -8.869, 14.384], [-6.49, -2.285, 14.604], [-6.637, -7.753, 14.548], [-6.532, -5.032, 16.374], [-10.822, -7.464, 16.443], [-3.649, -10.042, 16.316], [-6.576, -9.927, 16.469], [-6.525, -0.126, 16.469], [-3.746, -5.08, 16.346], [-2.18, -2.572, 16.489], [-3.623, -0.24, 16.396], [-4.901, -7.472, 16.343], [-4.897, -2.488, 16.443], [-9.387, -4.992, 16.476], [-0.813, -0.096, 16.483], [-8.08, -2.629, 16.495], [-9.35, -10.002, 16.524], [-8.091, -7.545, 16.515], [-7.253, -1.387, 18.634], [-2.926, -3.836, 18.64], [-7.214, -6.276, 18.62], [-11.598, -8.75, 18.597], [-7.28, -11.202, 18.639], [-1.488, -1.36, 18.691], [-5.812, -3.82, 18.603], [-10.133, -6.266, 18.666], [-5.772, -8.695, 18.603], [-10.159, -11.184, 18.677], [-4.375, -1.353, 18.722], [-8.704, -3.817, 18.703], [-4.355, -6.265, 18.645], [-8.688, -8.73, 18.71], [-4.363, -11.158, 18.658], [-3.638, -2.613, 20.866], [-7.97, -5.065, 20.866], [-3.616, -7.512, 20.838], [-7.947, -9.95, 20.878], [-7.987, -0.133, 20.842], [-6.531, -2.602, 20.857], [-2.201, -5.046, 20.868], [-6.524, -7.507, 20.867], [-10.861, -9.941, 20.862], [-2.202, -0.132, 20.871], [-9.43, -2.597, 20.873], [-5.098, -5.057, 20.846], [-9.435, -7.502, 20.886], [-5.104, -9.94, 20.854], [-5.08, -0.134, 20.884], [-7.272, -3.816, 23.063], [-2.924, -6.278, 23.064], [-7.258, -8.73, 23.092], [-11.587, -11.174, 23.036], [-2.928, -1.365, 23.06], [-1.472, -3.824, 23.083], [-5.798, -6.287, 23.075], [-10.114, -8.749, 23.096], [-5.794, -11.176, 23.058], [-5.814, -1.378, 23.047], [-4.378, -3.828, 23.057], [-8.688, -6.276, 23.075], [-4.363, -8.712, 23.066], [-8.71, -11.171, 23.064], [-8.693, -1.372, 23.034], [-3.662, -5.048, 25.282], [-7.986, -7.492, 25.322], [-3.645, -9.966, 25.234], [-3.61, -0.111, 25.298], [-7.977, -2.553, 25.296], [-6.534, -5.028, 25.248], [-10.871, -7.51, 25.253], [-6.526, -9.985, 25.282], [-6.505, -0.122, 25.214], [-2.169, -2.541, 25.268], [-9.42, -5.059, 25.296], [-5.082, -7.51, 25.336], [-9.421, -10.007, 25.363], [-0.777, -0.164, 25.232], [-5.082, -2.592, 25.233]]}}], "notes_on_the_results": {"notes": ["the search could add or remove atoms at the chemical potentials given, as if from a reservoir, and the interface energy includes what that gained; had the two crystals been their only source, with pure elements left over, the same cells would give 1.23 J/m², or less if those elements reacted in turn", "the calculated gap is 0.2 to 0.4 eV narrower than the measured one"]}, "run_times": ["structure search with the learned potential PET-MAD, 7 runs (139 to 223 atoms): 704 to 1,463 s each on 16 vCPUs (AMD EPYC).", "r²SCAN relaxation in our DFT code, 4 runs (181 to 223 atoms): 164 to 470 s each on 60 vCPUs (AMD EPYC, Intel Xeon).", "r²SCAN single point in our DFT code (183 atoms): 298 s on 60 vCPUs (AMD EPYC).", "r²SCAN single point in our DFT code, 3 runs (181 to 223 atoms): 127 to 216 s each on 60 vCPUs (AMD EPYC)."]}